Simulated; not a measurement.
{"formula": "SrNiIn4", "space_group": "Cmcm", "property": "orbital make-up of the electronic states", "method": {"name": "r²SCAN, with Löwdin's projections of the states", "program": "our DFT code", "known_error": "In our tests on 61 crystals, our DFT code and VASP agreed within 0.05 eV on a centre and 1 point on a share nine times in ten, but another choice of orbitals often changes a share by 10 to 60% of itself, and typically moves a centre by 0.1 eV, or by 0.3 for an early metal's d and 0.7 for a metal's p."}, "notes": ["Our DFT code projects the states on free atoms' orbitals, made orthogonal by Löwdin's method, and our own script averages over energy, so counts and shares are approximate.", "A shell's centre is the mean energy of the middle 80% of its filled states, over all its element's atoms, and its marks are the means around their 10% and 90% points. Its count includes its share of the bonds, so a formally empty shell has one too.", "Energies are from the Fermi level, and states are counted down to −12 eV, or −17 for In 5s and In 5p. A shell may have gaps between its marks, so its centre is a mean and needn't be a level. Weight in a distant band can pull a mark far out, and the centre too.", "Densities of states are of both spins, and are converged to about 5%, except beside narrow peaks and in dips. Those at the Fermi level are averaged over about 0.1 eV, so beside a steep edge they take in its tail.", "The rest of the states lies in shells that aren't named, such as most elements' outer s, or in no orbital, as between the atoms. Most metals' empty p shells aren't projected on, so their neighbours' counts and shares take in part of that weight.", "The empty d shell of Sr is projected on for the shares, and not for the counts.", "The d shell of Sr is wide enough to take in part of the neighbours' states, so its weight at the Fermi level can be too high.", "These states are calculated without spin–orbit coupling, which would split In 5p."], "values": {"filled_shells": {"Ni 3d": {"electrons_per_atom": 9.0, "centre_eV": -1.68, "lower_mark_eV": -2.6, "upper_mark_eV": -0.9}, "In 5s": {"electrons_per_atom": 1.2, "centre_eV": -5.39, "lower_mark_eV": -8.4, "upper_mark_eV": -1.9}, "In 5p": {"electrons_per_atom": 2.2, "centre_eV": -2.86, "lower_mark_eV": -7.0, "upper_mark_eV": -0.6}}, "states_at_the_fermi_level_per_eV_per_atom": 0.37, "mean_states_per_eV_per_atom_in_ranges_from_the_fermi_level": {"−1.5 to 0 eV": 0.73, "−0.3 to 0 eV": 0.39, "0 to 0.3 eV": 0.34, "0 to 1.5 eV": 0.36}, "shares_at_the_fermi_level_percent": {"In 5p": 50, "Ni 3d": 19, "Sr 4d": 15, "In 5s": 12, "the rest": 4}, "states_at_the_fermi_level_per_eV_per_atom_of_its_element": {"Sr 4d": 0.33, "Ni 3d": 0.41, "In 5s": 0.067, "In 5p": 0.28}}, "structure": {"cell": {"a": 4.488, "b": 17.168, "c": 7.316}, "sites": [["Sr", "4c", 0, 0.3797, 0.25], ["Ni", "4c", 0, 0.7256, 0.25], ["In", "4a", 0, 0, 0], ["In", "4c", 0, 0.5769, 0.25], ["In", "8f", 0, 0.1906, 0.0502]], "relaxed_in": "r²SCAN", "starting_structure": "a calculated one from the Materials Project"}, "ground_state": {"method": "r²SCAN", "program": "our DFT code", "energy_above_hull_meV_per_atom": 16, "magnetic_order": "none"}, "notes_on_the_results": {"notes": ["Within 1.5 eV of the Fermi level the density of states, per eV and atom and averaged over about 0.1 eV, is highest (1.81) at the lower end of that range. Within 1.5 eV of the Fermi level it is lowest (0.31) at +0.30 eV."]}, "run_times": {"this_property": ["Our DFT code, r²SCAN single point with density of states, 2 runs (12 atoms, 320 k-points, 2,025-point k-mesh for the density of states): 45 to 73 s each on 16 vCPUs.", "Of these, the runs added for the analysis of the shells (methods run: r²SCAN) used 12 vCPU-minutes.", "Of these, the runs added for the analysis of the Fermi level (methods run: r²SCAN) used 19 vCPU-minutes.", "A calculation may also rest on runs that weren't added for it."]}}